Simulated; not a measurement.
{"formula": "PtAs2", "space_group": "Pa-3", "property": "a first look at the mean thermal expansion and, from orthorhombic up, each axis's", "method": {"name": "quasi-harmonic phonons in a learned potential, starting from the crystal as relaxed in r²SCAN", "program": "the learned potential PET-OMat", "settings": {"potential": "PET-OMat"}, "run_in": "PET-OMat", "by_quantity": ["bulk modulus: PET-OMat, Reuss's bound at 300 K, on a structure that the potential relaxed and DFT didn't", "Grüneisen parameter, linear thermal expansion: PET-OMat, quasi-harmonic to first order, on a structure that the potential relaxed and DFT didn't, at 300 K", "heat capacity: PET-OMat, quasi-harmonic to first order, at constant pressure, on a structure that the potential relaxed and DFT didn't, at 300 K", "mean linear thermal expansion: PET-OMat, quasi-harmonic to first order, on a structure that the potential relaxed and DFT didn't"], "in_general": "The potential, not DFT, relaxes the crystal, whose phonons are calculated with it pulled and pushed. Grüneisen's relation gives the expansion, at the volume of 0 K. A potential's phonons can change erratically with strain. Which axis expands most is often wrong. The potential gives the forces and stresses. Our own scripts relax the crystal and take its compliance and force constants by finite differences, phonopy interpolates those, and the scripts sum over the modes.", "caveats": ["This first-order formula was chosen here over the full quasi-harmonic one because it matched measured expansions better, and this crystal may have been among those compared."]}, "notes": ["Thermal expansion, quasi-harmonic to first order, in the learned potential PET-OMat, which learned PBE. The potential itself relaxed the crystal, to 18.57 Å³ per atom, and every value here is for that structure, which DFT didn't relax. The phonons are on a dense mesh, with the crystal pulled and pushed a little. It leaves out electrons, spins, defects, melting and other changes of phase, and any anharmonicity beyond the modes' shift with strain."], "structure": {"cell": {"a": 6.009}, "sites": [["Pt", "4a", 0, 0, 0], ["As", "8c", 0.384, 0.384, 0.384]], "relaxed_in": "r²SCAN", "starting_structure": "a measured one from the Crystallography Open Database"}, "values": {"mean_linear_thermal_expansion_at_300_K_by_a_learned_potential_in_10⁻⁶/K": 7.2, "mean_linear_thermal_expansion_from_300_to_1000_K_by_a_learned_potential_in_10⁻⁶/K": 7.6, "mean_Grüneisen_parameter_at_300_K_by_a_learned_potential": 1.43, "thermal_pressure_coefficient_at_300_K_by_a_learned_potential_in_MPa/K": 2.96, "Reuss_bulk_modulus_at_300_K_by_a_learned_potential_in_GPa": "134.8 (and 139.1 at 0 K without vibrations)", "heat_capacity_at_constant_pressure_at_300_K_by_a_learned_potential_in_J/(K·mol_of_atoms)": 23.5, "thermal_expansion_along_a_at_300_K_by_a_learned_potential_in_10⁻⁶/K": 7.2, "thermal_expansion_along_b_at_300_K_by_a_learned_potential_in_10⁻⁶/K": 7.2, "thermal_expansion_along_c_at_300_K_by_a_learned_potential_in_10⁻⁶/K": 7.2}, "notes_on_the_results": {"notes": ["At 300 K the mean linear coefficient is 7.2 × 10⁻⁶/K. The mean coefficient is 4.2 at 100 K, 6.6 at 200 K, 7.4 at 400 K, 7.6 at 500 K, 7.7 at 700 K, 7.7 at 1000 K and 7.8 at 1300 K, and averages 7.6 from 300 to 1000 K. The modes and the stiffness are kept as at 0 K, so a real crystal's coefficient usually rises further when hot.", "At 300 K the coefficient is the mean Grüneisen parameter, 1.43, times the heat capacity, 2.07 J/(K cm³), over three times the bulk modulus, 137.2 GPa by Reuss's bound, all at the volume that zero-point motion gives at 0 K. The first two multiply to the thermal pressure coefficient, by which the pressure rises at fixed volume: 2.96 MPa/K.", "The lowest third of the modes, at 105 cm⁻¹ on average and with 67% of their kinetic energy on Pt, have a Grüneisen parameter of 0.97, and add 1.7 × 10⁻⁶/K to the mean coefficient. For the middle third (191 cm⁻¹, 78% on As) those are 1.70 and 2.8, and for the highest (250 cm⁻¹, 89% on As) 1.66 and 2.7.", "Zero-point motion changes the static crystal's volume by +0.33%, and warming to 300 K by a further +0.43%. That takes the bulk modulus from the static crystal's 139.1 GPa to 134.8. The heat capacity at 300 K is 23.3 J/(K·mol of atoms) at constant volume, and 23.5 at constant pressure."]}, "run_times": {"this_calculation": ["The learned potential PET-OMat, relaxation (12 atoms): 11 s on 4 vCPUs (AMD EPYC).", "The learned potential PET-OMat, relaxation, and quasi-harmonic phonons in supercells (12-atom unit cell): 89 s on 4 vCPUs (AMD EPYC).", "Together these used 6.7 vCPU-minutes."]}}